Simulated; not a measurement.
{"property": "segregation of a dopant, solute or vacancy to a planar fault", "host": "Hf", "host_structure": "hcp", "fault": "I2 stacking fault on (0 0 0 1)", "guest": "S on a site of Hf", "series": ["Guests on sites of Hf at the I2 stacking fault on (0 0 0 1) in hcp Hf"], "definition": "A segregation energy is that of the cell with the guest at a site, less that with it at the reference, 11.4 Å from the fault's middle. A negative one means that the fault binds the guest.", "method": "r²SCAN, with plane waves and PAW, in a fixed periodic cell of 120 sites, in which the faults lie 25 Å apart and the guest 11.1 Å from its images. The learned potential PET-MAD, which knows no charge, relaxed 12 starts, with the guest or its neighbours pushed off each site. r²SCAN relaxed every atom, from each ideal site and from a form off it, keeping each start's symmetry. The plane waves faded out smoothly about a cutoff of 330 eV, with Gaussian smearing of 0.2 eV, and energies are taken to zero width. It was relaxed on 3×3×1 k-points, and its energy is on 6×6×2. The DFT code's search for lower electronic states ran on each final structure, on the coarser mesh, and included magnetic ones. PBEsol and RPBE repeated the main sites as single points on r²SCAN's structures, at 300 and 300 eV. The structures were scaled by 0.989 for PBEsol and 1.012 for RPBE, which brings the pure host to that functional's own volume. There is no spin–orbit coupling, and no vibration or temperature. Neighbours are listed out to 3.81 Å, or to 1.22 times the nearest one's distance if that is more. As the guest left the centre of a far site, it was also pushed that way at each site where it had stayed at the centre, and the opposite way to its move at every site, and relaxed again.", "known_errors": "No segregation energy has been checked directly. The changes that they imply in an intrinsic fault's energy missed their check against four measured alloys of Cu and Ag, with 5 to 10% of solute: all fell, as measured, but the median error was 75% (8 mJ/m²), and the three of Cu fell too far. Wider or longer cells, or denser k-meshes, moved the energies of ten substitutional solutes in nonmagnetic elemental metals by 0.005 eV (5%) on average, and at most by 0.02. Larger cells weren't tried in compounds. A search with three times the starts and no symmetry changed one of 13 cases drawn at random, none of them an interstitial, by over 0.01 eV. That was Ni in TiN, by 0.06, which can leave its site in several directions. A metal's expansion is an estimate, corrected by the finer mesh's stress and a guessed stiffness, and can differ by 0.05 Å from its relaxed structure's.", "doubts": ["Some of these results are doubtful; see the notes after them."], "segregation_energy_on_the_site_nearest_the_fault's_middle_eV": {"r2SCAN": -1.127, "PBEsol": -0.73, "RPBE": -0.993}, "agreement": "The methods agree on the sign. They span 0.397, or 42% of their mean size.", "sites": [{"height_ang": -1.28, "segregation_energy_eV": {"r2SCAN": -1.127, "PBEsol": -0.73, "RPBE": -0.993}, "r2SCAN": {"without_the_guest": {"stacking": "cubic", "neighbours_ang": "3 Hf at 3.144, 3 Hf at 3.160, 6 Hf at 3.199"}, "neighbours_ang": "4 Hf at 2.490, 1 Hf at 2.746, 1 Hf at 3.626, 2 Hf at 3.697, 1 Hf at 3.731", "move_off_the_site_ang": 1.76, "segregation_on_the_coarser_mesh_eV": -1.081}}, {"height_ang": -3.83, "segregation_energy_eV": {"r2SCAN": -0.432, "PBEsol": -0.334, "RPBE": -0.372}, "r2SCAN": {"without_the_guest": {"stacking": "hexagonal", "neighbours_ang": "3 Hf at 3.137, 3 Hf at 3.144, 6 Hf at 3.199"}, "neighbours_ang": "1 Hf at 2.595, 2 Hf at 2.711, 2 Hf at 2.791, 1 Hf at 3.346, 1 Hf at 3.354, 1 Hf at 3.396, 1 Hf at 3.802, 1 Hf at 3.807", "move_off_the_site_ang": 0.81, "segregation_on_the_coarser_mesh_eV": -0.402}}, {"height_ang": -8.88, "segregation_energy_eV": {"r2SCAN": 0.015}, "r2SCAN": {"without_the_guest": {"stacking": "hexagonal", "neighbours_ang": "3 Hf at 3.123, 3 Hf at 3.130, 6 Hf at 3.199"}, "neighbours_ang": "1 Hf at 2.650, 1 Hf at 2.807, 1 Hf at 2.891, 1 Hf at 2.923, 1 Hf at 2.928, 1 Hf at 3.093, 1 Hf at 3.137, 1 Hf at 3.380, 1 Hf at 3.428, 1 Hf at 3.437, 1 Hf at 3.663", "move_off_the_site_ang": 0.59, "segregation_on_the_coarser_mesh_eV": 0.013}}, {"height_ang": -11.41, "role": "the reference", "stands_at_eV": 0.0, "r2SCAN": {"without_the_guest": {"stacking": "hexagonal", "neighbours_ang": "3 Hf at 3.125, 3 Hf at 3.130, 6 Hf at 3.199"}, "neighbours_ang": "1 Hf at 2.658, 1 Hf at 2.798, 1 Hf at 2.911, 1 Hf at 2.928, 1 Hf at 2.949, 1 Hf at 3.089, 1 Hf at 3.117, 1 Hf at 3.381, 1 Hf at 3.403, 1 Hf at 3.411, 1 Hf at 3.669", "move_off_the_site_ang": 0.58}}], "change_in_the_fault's_energy_for_each_percent_of_those_sites_mJ_per_m2": {"about": "It's an estimate for dilute guests spread at random, with no segregation. One part sums the energies on the 4 atomic planes of Hf nearest the fault, and is uncertain by about 1.1, from the reference alone. The other is from the fault's own stress, as each per cent changes the lattice by −0.104%, taken as alike along all axes.", "r2SCAN": -57.5, "its_parts": {"from_the_sites": -56.4, "from_the_lattice": -1.1}}, "relaxation_volume_at_the_reference_from_the_cell's_pressure_r2SCAN_ang3": -7.0, "clean_fault_r2SCAN": {"energy_mJ_per_m2": 346, "expansion_along_the_normal_ang": 0.1, "volume_for_each_site_ang3": 22.45}, "perfect_crystal_r2SCAN": {"space_group": "P6_3/mmc (194)", "unstrained_cell_to_which_the_indices_refer": {"a_ang": 3.198, "b_ang": 3.198, "c_ang": 5.047, "alpha": 90.0, "beta": 90.0, "gamma": 120.0}, "bulk_modulus_at_fixed_shape_and_sites_GPa": 110}, "structures_r2SCAN": {"about": "The atoms are those nearest the guest, in Å from it, with z along the fault's normal.", "cell_ang": [[9.596, -5.54, 0.0], [0.0, 11.08, 0.0], [-1.599, -0.923, 25.337]], "at_a_height_of_-1.28_ang": ["S 0.000 0.000 0.000", "Hf 0.383 -2.212 -1.073", "Hf 2.108 0.776 -1.072", "Hf 0.367 1.770 1.713", "Hf -1.349 -1.198 1.717", "Hf 1.950 -1.123 1.573", "Hf 0.370 -0.212 -3.601", "Hf -2.876 -2.088 -1.015", "Hf 0.371 3.538 -1.015", "Hf -2.914 1.684 1.612", "Hf 0.338 -0.194 4.145", "Hf 0.317 -3.908 1.574", "Hf 3.545 1.682 1.574", "Hf 3.582 -2.066 -1.039", "Hf -2.848 -0.203 -3.572", "Hf -1.245 2.573 -3.576", "Hf -4.485 0.731 -1.000", "Hf -2.875 3.522 -0.999", "Hf -1.248 -2.969 -3.562", "Hf 1.950 2.571 -3.562", "Hf -4.474 -1.114 1.579", "Hf -1.270 4.435 1.578", "Hf -1.297 2.585 4.126", "Hf -2.890 -0.169 4.127", "Hf 1.956 -2.992 -3.561", "Hf 3.573 -0.192 -3.561", "Hf -2.870 -3.877 1.565", "Hf 3.574 3.489 -1.015", "Hf 1.963 2.609 4.144", "Hf -1.277 -3.005 4.145"], "at_the_reference": ["S 0.000 0.000 0.000", "Hf -1.289 2.324 0.008", "Hf -2.773 -0.377 0.012", "Hf 0.354 1.401 -2.528", "Hf 0.355 1.397 2.549", "Hf 1.961 2.202 0.008", "Hf -1.214 -1.349 -2.500", "Hf -1.216 -1.355 2.530", "Hf 1.948 -1.337 -2.418", "Hf -1.159 -3.200 0.010", "Hf 1.954 -1.344 2.451", "Hf 3.644 -0.432 0.010", "Hf 1.979 -3.285 0.009", "Hf -2.893 1.448 -2.542", "Hf -2.892 1.445 2.568", "Hf 3.577 1.418 -2.515", "Hf 3.576 1.416 2.541", "Hf 0.369 -4.128 -2.516", "Hf 0.369 -4.131 2.542", "Hf 0.383 -0.454 -4.970", "Hf -1.231 4.151 -2.513", "Hf -1.231 4.150 2.538", "Hf -4.448 2.328 0.010", "Hf 0.384 -0.454 4.986", "Hf 0.363 5.077 0.008", "Hf 1.981 4.133 -2.482", "Hf 1.980 4.133 2.509", "Hf -4.390 -1.341 -2.502", "Hf -4.393 -1.344 2.529", "Hf -1.225 2.320 -5.030"]}, "notes_on_the_results": {"doubts": ["An atom moved by 1.8 Å, so a defect has left the site by which it's listed.", "The lowest form found isn't the same at every site, so a lower one may have been missed at some.", "The guest lies 0.58 Å off its site at the reference, and not every direction was tried at each site. "]}, "run_times": ["r²SCAN relaxation of the perfect crystal, in the DFT code (2 atoms): 20 s on 8 vCPUs (AMD EPYC).", "r²SCAN relaxation of a fault, with single points of it and of the perfect crystal, in the DFT code (10 atoms): 717 s on 16 vCPUs (Intel Xeon).", "a search of a guest's sites and forms on the learned potential PET-MAD (120 atoms): 56 s on 16 vCPUs (AMD EPYC).", "r²SCAN runs of the wide cell without a guest, in the DFT code, 2 runs (120 atoms): 729 to 1,050 s each on 16 vCPUs (Intel Xeon).", "r²SCAN relaxation and single point of a guest at one site, in the DFT code, 5 runs (120 atoms): 3,165 to 6,837 s each on 16 vCPUs (AMD EPYC, AMD EPYC 9755, Intel Xeon, Intel Xeon 6975P-C).", "r²SCAN relaxation and single point of a guest at one site, in the DFT code, 7 runs (120 atoms): 78 to 88 s each on one H100.", "PBEsol search for the perfect crystal's volume, in the DFT code (2 atoms): 12 s on 8 vCPUs (Intel Xeon).", "PBEsol single points on r²SCAN's structures, in the DFT code, 3 runs (120 atoms): 37 to 45 s each on one H100.", "RPBE search for the perfect crystal's volume, in the DFT code (2 atoms): 15 s on 8 vCPUs (Intel Xeon).", "RPBE single points on r²SCAN's structures, in the DFT code, 3 runs (120 atoms): 40 to 48 s each on one H100."]}